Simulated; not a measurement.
{"formula": "TiF4", "space_group": "Pnma", "property": "point defect", "of": {"defect": "Ti vacancy", "site_is_one_of": [["Ti", "4c", 0.0732, 0.25, 0.1434], ["Ti", "4c", 0.0983, 0.25, 0.5522], ["Ti", "4c", 0.2366, 0.25, 0.297]]}, "method": {"name": "r²SCAN+rVV10 supercell at one k-point, searched from several starting structures in PBEsol, corrected for its size, and set against HSE06's band edges", "program": "VASP 6.6.1, with our DFT code for the band edges and the permittivity, and pydefect 0.10.1 for the correction"}, "notes": ["Charges from +2 to −4 were calculated, in a supercell of 180 atoms whose images lie 9.4 Å apart. There, at one mean-value k-point, away from Γ, VASP relaxed 58 defect structures with PBEsol, and then, with r²SCAN+rVV10, the best at each charge that the defect held. A relaxation stops, often at its first step in the second functional, once it is predicted to gain under 4 meV more in the first or 8 meV in the second, and that gain is counted. One that runs out of steps may have up to 50 meV left. The size correction (after Kumagai and Oba) uses a static permittivity of 5 to 22 by axis.", "Only the nearest neighbours are listed, so longer bonds may be left out.", "The remaining notes are on the crystal's structure and ground state.", "A real form can lie above another if it is made at high pressure or temperature. DFT can also misrank two forms, as r²SCAN puts rutile above anatase, and hcp Co above bcc.", "The gap of a halide in r²SCAN+rVV10 is typically 25 to 35% too narrow, by our tests."], "caution": "Some of these results are doubtful; see the notes after them.", "structure": {"cell": {"a": 22.131, "b": 3.859, "c": 9.401}, "sites": [["Ti", "4c", 0.0732, 0.25, 0.1434], ["Ti", "4c", 0.0983, 0.25, 0.5522], ["Ti", "4c", 0.2366, 0.25, 0.297], ["F", "4c", 0.0242, 0.25, 0.6169], ["F", "4c", 0.0694, 0.25, 0.3549], ["F", "4c", 0.0895, 0.25, 0.9633], ["F", "4c", 0.1386, 0.25, 0.7114], ["F", "4c", 0.1606, 0.25, 0.1847], ["F", "4c", 0.1769, 0.25, 0.4511], ["F", "4c", 0.2715, 0.25, 0.7992], ["F", "4c", 0.2753, 0.25, 0.1348], ["F", "4c", 0.296, 0.25, 0.4189], ["F", "4c", 0.3997, 0.25, 0.0345], ["F", "4c", 0.4218, 0.25, 0.6605], ["F", "4c", 0.4943, 0.25, 0.365]], "relaxed_in": "r²SCAN+rVV10", "starting_structure": "a calculated one from the Materials Project"}, "values": {"stable_charges": null, "transition_levels": null, "formation_energy_with_fermi_level_at_valence_band_top_eV": null, "formation_energy_with_fermi_level_in_mid_gap_eV": null}, "ground_state": {"method": "r²SCAN+rVV10", "program": "our DFT code", "energy_above_hull_meV_per_atom": 9, "magnetic_order": "none"}, "notes_on_the_results": {"notes": ["The band edges are HSE06's, by our DFT code, 6.5 eV apart. Aligned by the mean electrostatic potential, HSE06's valence-band top lies 1.03 eV below r²SCAN+rVV10's, and its conduction-band bottom 0.65 eV above r²SCAN+rVV10's, whose gap is 4.78 eV with the supercell's settings. Unless it is said below, a deep level stays put while those edges move, so its depth changes by that edge's shift.", "The defect's levels aren't settled, since at a charge of +2, 0, −2, −3 and −4 a run didn't finish or didn't settle.", "The study goes on without counting those runs of the defect, so none of the numbers below is settled. That leaves no calculated state at a charge of −3 and −4, though one there may be stable. It may lie far lower, so any formation energy below may be far too high, and any charge beyond those that were calculated is a guess. As the Fermi level rises through the gap, the defect's charge goes from +2 to +1, then 0, then −1, then −2. (+2/+1) lies 1.04 eV above the valence-band top and 5.42 eV below the conduction-band bottom. (+1/0) lies 1.33 eV above the valence-band top and 5.12 eV below the conduction-band bottom. (0/−1) lies 2.14 eV above the valence-band top and 4.32 eV below the conduction-band bottom. (−1/−2) lies 2.86 eV above the valence-band top and 3.60 eV below the conduction-band bottom.", "At a charge of −2, its 6 nearest F (at first 1.73 to 1.99 Å away) move by up to 0.2 Å outwards and 0.2 Å inwards, and two F have formed a bond of 1.41 Å. At a charge of −1, with one unpaired electron and 91% of the atoms' spin on two F, one F atom nearby moves 1.0 Å, and then has 1 F at 1.41 Å. At a charge of 0, one F atom nearby moves 1.7 Å, into the empty site, and then has 1 F at 1.41 Å, while 2 other F atoms move 0.9 to 1.1 Å, and 4 atoms have between them formed 2 F–F bonds of 1.41 to 1.45 Å. At a charge of +1, with one unpaired electron and 56% of the atoms' spin on one F, one F atom nearby moves 2.0 Å, into the empty site, and then has 1 F at 1.41 Å, and 4 atoms have between them formed 2 F–F bonds of 1.41 Å. At a charge of +2, one F atom nearby moves 2.0 Å, into the empty site, and then has 1 F at 1.39 Å, and 4 atoms have between them formed 2 F–F bonds of 1.40 Å.", "Formation energy, not settled: 4.29 eV with the Fermi level in mid-gap (3.37 eV at the valence-band top and −2.17 eV at the conduction-band bottom), under the conditions of growth that favour the defect most, with a chemical potential, counted from the element at 0 K, of −13.87 eV for Ti, in equilibrium with F₂ gas at 1000 K and 1 bar. Under the conditions that favour it least, it costs 9.87 eV more. Where the energy is below zero, the defect would form until it had moved the Fermi level.", "At a charge of −1 the defect can capture an electron from the conduction-band bottom, which frees 3.60 eV. Its luminescence isn't settled, since the run at a charge of −2 with the atoms held didn't finish.", "At a charge of +2, 0, −2, −3 and −4 at least one starting structure didn't settle, or rearranged the whole cell, and is left out. It didn't settle on every site, so a lower one may have been missed. At a charge of −2 or above, the vacancy's holes can bond the anions around it in many ways. So further starting structures brought those anions together, or moved one towards the empty site. The most promising new structures, if any, were also relaxed in r²SCAN+rVV10, and count where it finds them clearly lower. A still lower one isn't ruled out.", "The remaining notes are on the crystal's structure and ground state.", "The crystal lies 9 meV per atom above another structure of this formula, one from our own calculations in space group P-42_1m."], "on_the_method": {"known_error": "This sort of defect wasn't checked systematically, but donors' levels deeper than 0.1 eV were 0.4 eV from measured ones on average, and anion vacancies' 0.6 eV; formation energies were 0.5 eV off for Schottky and Frenkel pairs, nearly all in halides, and a like calculation of neutral oxygen vacancies was 0.8 eV off."}}, "run_times": {"this_property": ["Our DFT code, r²SCAN single point (60 atoms, 12 k-points): 35 s on 4 vCPUs (AMD EPYC).", "Our DFT code, r²SCAN single point (60 atoms, 48 k-points): 28 s on 16 vCPUs (AMD EPYC).", "Our DFT code, r²SCAN single point with band energies, 3 runs (60 atoms, 12 k-points): from 11 s (bands at 6 k-points) to 40 s (bands at 49 k-points) on 16 vCPUs (AMD EPYC), summing to 65 s.", "Our DFT code, HSE06 single point with band energies (60 atoms, 10 k-points, bands at 1 k-point): 3.5 min on 32 vCPUs (AMD EPYC).", "Our DFT code, r²SCAN single point with band energies (60 atoms, 24 k-points, bands at 4 k-points): 15 s on 16 vCPUs (AMD EPYC).", "Our DFT code, r²SCAN DFPT Γ-point phonons, permittivity and Born charges with their ground state (60 atoms, 12 k-points, further k-points of its own for the field's response): 4.1 min on 16 vCPUs (AMD EPYC).", "pydefect, finite-size charge corrections, 29 runs: 3 to 6 s each on 4 vCPUs, summing to 2.1 min.", "Its runs, timed or not, include those on the perfect crystal, and any on an element, but not those behind its hull of competing phases."]}}